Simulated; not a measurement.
{"property": "capture of carriers at a defect's level", "host": "zinc-blende GaAs", "formula": "GaAs", "space_group": "F-43m", "defect": "Ga on a site of As next to O on a site of As", "symbol": "Ga_As–O_As", "level": "(+1/0)", "series": ["Capture at the levels of Ga_As–O_As in zinc-blende GaAs", "Capture at the (+1/0) level of Ga_As in zinc-blende GaAs, alone and with a neighbouring defect", "Capture at the (+1/0) level of O_As in zinc-blende GaAs, alone and with a neighbouring defect"], "method": "Every value is calculated by DFT, and not measured, in our plane-wave PAW DFT code. Each is under its method's name: the screened hybrid HSE06; DD-r²SCAN, which is r²SCAN with a share of 1/ε∞ = 0.086 of unscreened exact exchange; the middle-range hybrid HISS; or plain r²SCAN, whose gap is too narrow. The cell has 216 sites, on r²SCAN's lattice, with one mean-value k-point and smooth cutoffs centred on 510 eV (HSE06 and HISS) and 540 eV (DD-r²SCAN and r²SCAN). The defect's runs and the band edges take large frozen cores for As. Each charge's start came from a search of many sites, shapes and spins in r²SCAN and HSE06, on an earlier build. HSE06 relaxed those starts. To find two states that a downhill path joins, one charge's structure is then given the other charge and relaxed. Each method relaxed both states at those spins, and followed each along the line through the minima, with closed shells kept unpolarised. Lower electronic states were searched for at both minima's structures, and not at the other points. The points take a looser SCF tolerance than the default, which moved a test's energy by under 0.2 meV. Where the carrier leaves its orbital on the defect, the difference of the two curves is extended as a straight line. Levels have Kumagai and Oba's correction (Phys. Rev. B 89, 195205), and count from that method's own band edges. The ions beyond the cell are added, as a second vibration that a point charge displaces, to the relaxation energies, Huang–Rhys factors, light, barriers and cross-sections. Cross-sections follow Alkauskas, Yan and Van de Walle (Phys. Rev. B 90, 075202), on each method's anharmonic curves. All take HSE06's electron–phonon coupling with the bands within 26 meV of the edge, uncorrected for the cell's charge, and a point charge's Sommerfeld factor at HSE06's harmonic mean mass. That analysis is by our own code. There is no spin–orbit coupling, dispersion term, vibrational entropy or narrowing of the gap by vibrations.", "lab_check": {"result": "This kind missed most of the marks that were set before it was compared with measurements. Only its levels passed. The figures are HSE06's, mostly for Si, Ge and GaN, and no gate oxide or silicon nitride was checked.", "levels": "Passed in HSE06 and DD-r²SCAN, and missed in the other two. 55 of 57 were found, and missed by 0.13 eV on average (10% of the gap), and by up to 0.67. DD-r²SCAN's missed by 0.13, HISS's by 0.18 and r²SCAN's by 0.28. Differences within a host missed by 0.14 eV, which is 90% of their mean size, though those over 0.2 eV had the right sign in 93% of pairs. The only three in oxides (Ga₂O₃ and ZnO) were all about 0.4 eV too shallow (34 to 71% of their depth). HSE06's gaps of GaN and AlN are 8% too narrow, and the other hybrids' 5 to 16% too wide. Oxides' gaps may be further off.", "relaxation_energies": "Missed. 20 were too large by 0.17 eV on average (53% of the measured mean), as an offset and not a factor, and the other hybrids' were larger still. In GaN about 0.07 eV of that comes from how the measured ones are defined. Changes within a host were good to 28%, and those over 0.1 eV had the right sign in 96% of pairs. Ten phonon energies were 37% too low, largely as they leave out the ions beyond the cell.", "light": "Missed. All 16 energies were too low, by 0.45 eV on average (17%; DD-r²SCAN's missed by 12% and HISS's by 11%) and by up to 1.3 in ZnO, though changes over 0.2 eV within a host all had the right sign. Ten widths in GaN were within 11% on average, but their order was unreliable.", "cross_sections": "Missed badly. 30 of 44 got a value. The 16 that release under three times their relaxation energy were off by a median factor of 10, and by up to 10⁵. The other 14 were off by a median factor of about 6,000, and by up to 10¹⁰ or more, nearly all too low, as were all 7 at attractive centres.", "barriers": "Missed. The cross-sections' own had a value for only 11, which missed by 0.02 eV on average, or as much as their size. Of the 16 classical barriers on the curves, 8 were under 0.1 eV, and the rest were 0.12 to 2.3 eV. So a high barrier or a small cross-section here doesn't show that the real capture is slow."}, "known_error": "A random sample, of 69 levels of 25 defects, was repeated in HSE06 in a cell about twice as large, at one k-point. In gaps over 2 eV the levels moved by 0.3% of the gap on average, the relaxation energies by 1.5% of their mean and the barriers by 5% of theirs. In narrower gaps those were 1.3%, 7% and 27%, the last mostly in a few cases. Cross-sections typically moved under twofold, but at worst by over 10⁵ (in Ge). By the later, fuller set of those repeats, about one in nine distances between the minima, and one in seven Huang–Rhys factors, moved by 10% or more. Searching 26 crossings in all coordinates changed their barriers by about 20% of their mean, and lowered 5 by over 0.1 eV. In a small cell, VASP's HSE06 repeated 172 sums of the two relaxation energies to 0.3% of their mean in the wider gaps, and to 0.5% in the narrower. In one more it ended in another electronic state, and was 55% higher. A barrier that rests on an extended curve is rough. Searching 61 defects again, with three times the random moves, found a lower state at 7 of their 183 stable charges (4%).", "definitions": "Q is the mass-weighted distance along the straight line from the higher charge's minimum (x = 0) to the lower's (x = 1). A charge's relaxation energy is its energy at the other's structure above its own minimum. Its phonon energy is from the cell's curvature along Q about that minimum, and its Huang–Rhys factor counts the phonons in its relaxation. A barrier on the curves is the least classical energy at which the two states meet, with the carrier at its band's edge. Tunnelling or a crossing off the line can make a real activation energy far lower, and a repulsive centre's field adds to it. Marcus's is (released − λ)²/4λ, for the mean relaxation energy λ, where the two are within twofold. A capture is inverted if it releases more than the final charge's relaxation energy. Light's energies are vertical ones, between the level and that band's edge. They're given where they lie in the gap and both charges keep the carrier on the defect, and don't show that it glows. A width is at half height, for a Gaussian. It takes one vibration along the line for all those in the cell, and so is narrower than they would give wherever soft and stiff ones both take part. A cross-section is for direct capture by many phonons alone, into one final structure, and is the coefficient over √(3kT/m), with the density-of-states mass. It leaves out capture through excited or hydrogen-like states, other vibrations, Auger capture and light, so a real one can be far larger. The carrier is taken to be in its band, though many oxides trap holes by themselves. A host's atom between the sites, with an empty site beside it, has sometimes just swung aside by about 1 Å, with its bonds whole. A small v is a vacancy.", "notes_with_values_in_HSE06_unless_they_name_another_method": ["Some of these results are doubtful; see the notes after them."], "band_gap_eV": {"HSE06": 1.35, "DD-r²SCAN": 1.35, "HISS": 1.72, "r²SCAN": 0.96}, "level_above_valence_band_eV": {"HSE06": 0.33, "DD-r²SCAN": 0.28, "HISS": 0.47, "r²SCAN": 0.13}, "distance_between_the_minima_u½Å": {"HSE06": 3.63, "DD-r²SCAN": 3.06, "HISS": 6.39, "r²SCAN": 2.68}, "longest_move_of_an_atom_Å": {"HSE06": 0.17, "DD-r²SCAN": 0.14, "HISS": 0.51, "r²SCAN": 0.12}, "part_of_each_relaxation_energy_from_ions_beyond_the_cell_eV": 0.01, "states": [{"charge": 1, "net_spin_μB": 0, "structure_in_HSE06": "One Ga lies 0.39 Å from a 4-fold site of As, with 4 Ga at 2.39 to 2.69 Å. One O lies 0.56 Å from a 4-fold site of As, with 3 Ga at 1.96 to 1.99 Å. Those two atoms are 3.87 Å apart.", "relaxation_energy_eV": {"HSE06": 0.2, "DD-r²SCAN": 0.15, "HISS": 0.3, "r²SCAN": 0.11}, "phonon_energy_meV": {"HSE06": 11, "DD-r²SCAN": 12, "HISS": 12, "r²SCAN": 11}, "Huang_Rhys_factor": {"HSE06": 16.0, "DD-r²SCAN": 12.0, "HISS": 24.0, "r²SCAN": 9.2}}, {"charge": 0, "net_spin_μB": 1, "structure_in_HSE06": "One Ga lies on a 4-fold site of As, with 4 Ga at 2.38 to 2.51 Å. One O lies 0.54 Å from a 4-fold site of As, with 3 Ga at 1.96 to 2.02 Å. Those two atoms are 3.98 Å apart.", "relaxation_energy_eV": {"HSE06": 0.26, "DD-r²SCAN": 0.21, "HISS": 0.74, "r²SCAN": 0.16}, "phonon_energy_meV": {"HSE06": 12, "DD-r²SCAN": 13, "HISS": 22, "r²SCAN": 13}, "Huang_Rhys_factor": {"HSE06": 20.0, "DD-r²SCAN": 16.0, "HISS": 33.0, "r²SCAN": 12.0}}], "electron_capture": {"reaction": "Ga_As–O_As(+1) + e⁻ → Ga_As–O_As(0)", "centre": "attractive", "energy_released_eV": {"HSE06": 1.02, "DD-r²SCAN": 1.07, "HISS": 1.25, "r²SCAN": 0.82}, "barrier_rests_on_an_extended_curve_in": "HSE06 and HISS", "barrier_on_the_curves_eV": {"HSE06": 0.44, "DD-r²SCAN": 0.65, "HISS": 0.12, "r²SCAN": 0.45}, "Marcus's_barrier_eV": {"HSE06": 0.68, "DD-r²SCAN": 1.08, "r²SCAN": 0.86}, "emitted_light_eV": {"HSE06": 0.76, "DD-r²SCAN": 0.86, "HISS": 0.51, "r²SCAN": 0.66}, "its_width_at_0_K_eV": {"HSE06": 0.15, "DD-r²SCAN": 0.14, "HISS": 0.21, "r²SCAN": 0.12}, "absorbed_light_that_frees_the_carrier_eV": {"HSE06": 1.21, "DD-r²SCAN": 1.22, "HISS": 1.55, "r²SCAN": 0.94}, "doubts_on_the_cross_section": "In HSE06 the capture releases over three times its relaxation energy, where one vibration gives far too little, and other routes usually take over. An attractive centre often captures much faster through its hydrogen-like states.", "direct_multiphonon_cross_section_at_300_K_cm²": {"HSE06": 9.7e-23, "DD-r²SCAN": "under 1e-24", "r²SCAN": 8.3e-23}, "in_HSE06": {"coupling_eV_per_u½Å": 0.0009, "coupling_taken_at": "Ga_As–O_As(0)", "Sommerfeld_factor_at_300_K": 3.2, "coefficient_at_300_K_cm³_per_s": 4.6e-15, "cross_section_cm²": {"150 K": "under 1e-24", "450 K": 6.1e-21}, "its_activation_energy_near_300_K_eV": 0.3}}, "hole_capture": {"reaction": "Ga_As–O_As(0) + h⁺ → Ga_As–O_As(+1)", "centre": "neutral", "energy_released_eV": {"HSE06": 0.33, "DD-r²SCAN": 0.28, "HISS": 0.47, "r²SCAN": 0.13}, "barrier_rests_on_an_extended_curve_in": "HSE06, DD-r²SCAN and r²SCAN", "barrier_on_the_curves_eV": {"HSE06": 0.03, "DD-r²SCAN": 0.03, "HISS": "not found, as the level stops moving", "r²SCAN": 0.0}, "Marcus's_barrier_eV": {"HSE06": 0.01, "DD-r²SCAN": 0.01, "r²SCAN": 0.0}, "emitted_light_eV": {"HSE06": 0.14, "DD-r²SCAN": 0.12, "HISS": 0.17}, "its_width_at_0_K_eV": {"HSE06": 0.11, "DD-r²SCAN": 0.1, "HISS": 0.07}, "absorbed_light_that_frees_the_carrier_eV": {"HSE06": 0.6, "DD-r²SCAN": 0.49, "HISS": 1.21, "r²SCAN": 0.29}, "direct_multiphonon_cross_section_at_300_K_cm²": {"HSE06": 2.9e-14, "DD-r²SCAN": 2.5e-14, "r²SCAN": 4.6e-14}, "its_range_among_the_hybrids_in_decades": 0.1, "in_HSE06": {"coupling_eV_per_u½Å": 0.017, "coupling_taken_at": "Ga_As–O_As(+1)", "Sommerfeld_factor_at_300_K": 1.0, "coefficient_at_300_K_cm³_per_s": 4.4e-07, "cross_section_cm²": {"150 K": 2e-14, "450 K": 3e-14}, "its_activation_energy_near_300_K_eV": 0.01}}, "agreement_between_methods": {"the_level_lies": {"in the gap's lower half": "HSE06, DD-r²SCAN, HISS and r²SCAN"}, "the_lower_barrier_on_the_curves_is": {"the hole's": "HSE06, DD-r²SCAN and r²SCAN"}, "the_electron's_capture_is": {"inverted": "HSE06, DD-r²SCAN, HISS and r²SCAN"}, "the_hole's_capture_is": {"inverted": "HSE06, DD-r²SCAN, HISS and r²SCAN"}, "range_of_λ_among_the_hybrids_as_percent_of_its_mean": 108}, "atoms_in_HSE06": {"orbital_that_takes_the_carrier": "By Löwdin's projections at x = 0.5 and one k-point, which can make like atoms differ, it has 22% on Ga1 (mostly p), 13% on Ga6 (mostly p), 10% on Ga7 (mostly p), 7% on As1 (mostly p) and 6% on As2 (mostly p), and 13% on the half of the atoms that is furthest from the defect.", "bonds_and_near_distances_that_change_most_Å_from_+1_to_0": ["Ga7–Ga1 2.694 → 2.491", "As1–Ga8 2.594 → 2.514", "Ga1–Ga6 2.580 → 2.508", "As2–Ga9 2.514 → 2.464", "As1–Ga6 2.525 → 2.483", "As3–Ga7 2.443 → 2.484"], "columns": "atom | place at x = 0, in Å from the defect's middle | move to x = 1, in Å | moments at x = 0 and 1, in μB | Bader charges likewise", "nearest_atoms": ["Ga1 | -1.16 1.54 -0.20 | -0.14 0.08 0.07 | 0.00 0.23 | -0.01 -0.01", "O1 | 1.16 -1.54 0.20 | -0.03 0.02 -0.03 | 0.00 0.00 | -1.32 -1.32", "Ga2 | 2.54 -2.49 1.23 | -0.03 0.03 -0.02 | 0.00 0.00 | 1.09 1.09", "Ga3 | 0.08 -2.44 -1.20 | -0.01 0.00 -0.03 | 0.00 0.00 | 1.08 1.08", "Ga4 | 0.10 -0.10 1.08 | -0.05 0.06 -0.03 | 0.00 0.02 | 0.80 0.75", "Ga5 | -0.02 3.21 -1.48 | -0.05 -0.06 0.01 | 0.00 0.01 | 0.55 0.53", "Ga6 | -3.10 0.32 -1.37 | 0.14 -0.03 -0.08 | 0.00 0.18 | 0.62 0.60", "Ga7 | -2.97 2.99 1.16 | 0.11 0.00 0.08 | 0.00 0.08 | 0.62 0.57", "As1 | -1.37 -0.97 -2.67 | -0.01 -0.10 -0.11 | 0.00 0.07 | -0.77 -0.79", "As2 | -1.49 4.43 2.61 | -0.01 0.07 0.08 | 0.00 0.06 | -0.78 -0.80", "As3 | -4.33 4.56 -0.14 | 0.04 -0.03 0.05 | 0.00 0.00 | -0.80 -0.81", "Ga8 | -2.84 -2.44 -4.22 | 0.01 -0.05 -0.04 | 0.00 0.02 | 0.80 0.80", "Ga9 | -2.89 5.90 4.09 | 0.01 0.04 0.04 | 0.00 0.01 | 0.81 0.81"]}, "curves_in_HSE06": {"columns": "x | Q in u½Å | the cell's energy in eV above its own minimum, of Ga_As–O_As(+1) | of Ga_As–O_As(0). Brackets mark a point that the curve leaves out, as one charge's electrons are changing their state there or before it, and a dash one that wasn't obtained.", "points": ["-3.59 | -13.03 | 2.577 | –", "-2.59 | -9.40 | 1.384 | (2.551)", "-1.69 | -6.15 | 0.600 | (1.676)", "-0.85 | -3.09 | 0.150 | 0.831", "0.00 | 0.00 | 0.000 | 0.248", "0.25 | 0.91 | 0.012 | 0.139", "0.50 | 1.82 | 0.048 | 0.062", "0.75 | 2.72 | 0.105 | 0.015", "1.00 | 3.63 | 0.181 | 0.000", "1.76 | 6.38 | (0.490) | 0.134", "2.60 | 9.45 | (1.015) | 0.647", "3.27 | 11.87 | – | 1.456", "3.89 | 14.14 | – | 2.622"]}, "repeats": {"HSE06_in_64_sites_at_one_k_point": {"note": "An atom ended 0.4 Å from its start.", "level_above_valence_band_eV": 0.44, "distance_u½Å": 5.11, "relaxation_energies_eV": [0.25, 0.55], "barriers_eV": {"electron": 0.05, "hole": "not found, as the level stops moving"}, "sum_of_that_cell's_own_two_relaxation_energies_at_those_structures_eV": {"HSE06 in our DFT code": 0.757, "HSE06 in VASP 6.6.1, at 600 eV": 0.754, "the RPA on HSE06's orbitals, in our DFT code, for which one k-point is rough, above all in a narrow gap": "no result"}}, "HSE06_in_440_sites_at_one_k_point": {"note": "An atom ended 0.3 Å from its start.", "level_above_valence_band_eV": 0.31, "distance_u½Å": 3.11, "relaxation_energies_eV": [0.19, 0.36], "barriers_eV": {"electron": 0.24, "hole": 0.05}, "cross_sections_at_300_K_cm²": {"electron": 2e-18, "hole": 4.2e-14}}, "electron's_barrier_in_HSE06_by_a_search_in_all_coordinates_eV": "0.11", "hole's_barrier_in_HSE06_by_a_search_in_all_coordinates_eV": "0.04, by extrapolation"}, "host_crystal": {"primitive_cell_Å": ["2.8340 -2.8341 0.0000", "-2.8340 0.0000 -2.8340", "2.8340 2.8341 0.0000"], "supercell_matrix": [[3, 6, 3], [3, 0, 3], [3, 0, -3]], "nearest_image_Å": 17, "means_over_directions_in_r²SCAN": {"optical_permittivity": 11.67, "static_permittivity": 13.6, "mean_longitudinal_optical_phonon_meV": 36}, "masses_of_one_band_and_valley_in_HSE06": {"electron": {"density_of_states": 0.061, "harmonic_mean": 0.061}, "hole": {"density_of_states": 0.58, "harmonic_mean": 0.13}}}, "notes_on_the_results": {"notes_with_values_in_HSE06_unless_they_name_another_method": ["In the search for starts Ga_As–O_As(+1) had another spin within 0.1 eV, so its spin is undecided.", "In HISS an atom ended over 0.25 Å from its start, so the values are for another structure than HSE06's.", "In HISS the level stops moving along the line before it reaches the valence band. An excited state, which an extended curve may follow, or other motions could still take it there, so this doesn't show that holes are captured slowly.", "In this host bonds that should be equal can come out slightly unequal. "]}, "run_times": ["HSE06 relaxation and search for lower electronic states in our DFT code, 3 runs (216 atoms): 58 to 84 s each on one H100.", "HSE06 in our DFT code: both charges' relaxations, the points of both curves, and the searches for lower electronic states, 3 runs (64 to 440 atoms): 115 to 2,023 s each on one H100.", "HSE06 relaxation of the perfect supercell, and band edges in the primitive cell, in our DFT code, 3 runs (64 to 440 atoms): 10 to 42 s each on one H100.", "HSE06 electron–phonon couplings with the band edges in our DFT code, 2 runs (216 to 440 atoms): 501 to 1,305 s each on one H100.", "DD-r²SCAN in our DFT code: both charges' relaxations, the points of both curves, and the searches for lower electronic states (216 atoms): 661 s on one H100.", "DD-r²SCAN relaxation of the perfect supercell, and band edges in the primitive cell, in our DFT code (216 atoms): 33 s on one H100.", "HISS in our DFT code: both charges' relaxations, the points of both curves, and the searches for lower electronic states (216 atoms): 611 s on one H100.", "HISS relaxation of the perfect supercell, and band edges in the primitive cell, in our DFT code (216 atoms): 32 s on one H100.", "r²SCAN in our DFT code: both charges' relaxations, the points of both curves, and the searches for lower electronic states (216 atoms): 4,038 s on 32 vCPUs (Intel Xeon 6975P-C).", "r²SCAN relaxation of the perfect supercell, and band edges in the primitive cell, in our DFT code (216 atoms): 182 s on 32 vCPUs (Intel Xeon).", "HSE06 search for the two states' crossing in all coordinates, in our DFT code, 2 runs (216 atoms): 986 to 2,681 s each on one H100."]}